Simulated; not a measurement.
{"formula": "C6H15NO8", "space_group": "P2_1", "property": "orbital make-up of the electronic states", "method": {"name": "r²SCAN+rVV10, with Löwdin's projections of the states", "program": "our DFT code", "known_error": "In our tests on 61 crystals, our DFT code and VASP agreed within 0.05 eV on a centre and 1 point on a share nine times in ten, but another choice of orbitals often changes a share by 10 to 60% of itself, and typically moves a centre by 0.1 eV, or by 0.3 for an early metal's d and 0.7 for a metal's p."}, "notes": ["Our DFT code projects the states on free atoms' orbitals, made orthogonal by Löwdin's method, and our own script averages over energy, so counts and shares are approximate.", "A shell's centre is the mean energy of the middle 80% of its filled states, over all its element's atoms, and its marks are the means around their 10% and 90% points. Its count includes its share of the bonds, so a formally empty shell has one too.", "What a shell has below the lowest energy that is counted, as in the 2s bands of N, O and F, is left out, so its count can be short.", "Energies are from the valence-band top, and states are counted down to −12 eV. A shell may have gaps between its marks, so its centre is a mean and needn't be a level. Weight in a distant band can pull a mark far out, and the centre too.", "The shares of the highest filled and the lowest empty state are means over any states that are degenerate with them. Those within 0.3 eV can differ, since a flatter band nearby can outweigh that state.", "The rest of the states lies in shells that aren't named, such as most elements' outer s, or in no orbital, as between the atoms.", "The remaining notes are on the crystal's structure and ground state.", "The gap in r²SCAN+rVV10 is typically 20 to 30% too narrow, by our tests."], "values": {"filled_shells": {"C 2p": {"electrons_per_atom": 2.4, "centre_eV": -5.24, "lower_mark_eV": -8.9, "upper_mark_eV": -1.7}, "H 1s": {"electrons_per_atom": 0.5, "centre_eV": -5.83, "lower_mark_eV": -9.3, "upper_mark_eV": -2.0}, "O 2p": {"electrons_per_atom": 4.8, "centre_eV": -3.35, "lower_mark_eV": -7.8, "upper_mark_eV": -0.5}, "N 2p": {"electrons_per_atom": 3.9, "centre_eV": -6.78, "lower_mark_eV": -8.6, "upper_mark_eV": -3.6}}, "shares_within_0.3_eV_of_the_valence_band_top_percent": {"O 2p": 78, "C 2p": 14, "H 1s": 3, "N 2p": 1, "the rest": 4}, "shares_within_0.3_eV_of_the_conduction_band_bottom_percent": {"C 2p": 52, "O 2p": 34, "H 1s": 6, "the rest": 8}, "shares_of_the_highest_filled_state_percent": {"O 2p": 74, "C 2p": 19, "H 1s": 2, "N 2p": 2, "the rest": 5}, "shares_of_the_lowest_empty_state_percent": {"C 2p": 55, "O 2p": 35, "H 1s": 3, "the rest": 8}}, "structure": {"cell": {"a": 7.382, "b": 7.473, "c": 8.617, "beta": 92.51}, "sites": [["C", "2a", 0.1552, 0, 0.3379], ["C", "2a", 0.2048, 0.1892, 0.2868], ["C", "2a", 0.2917, 0.71, 0.4223], ["C", "2a", 0.2959, 0.6433, 0.9377], ["C", "2a", 0.334, 0.9024, 0.3793], ["C", "2a", 0.3259, 0.8352, 0.8891], ["H", "2a", 0.0552, 0.3545, 0.7391], ["H", "2a", 0.0133, 0.6359, 0.9548], ["H", "2a", 0.0755, 0.0111, 0.4417], ["H", "2a", 0.1252, 0.7165, 0.1127], ["H", "2a", 0.1277, 0.4953, 0.0768], ["H", "2a", 0.1889, 0.8223, 0.6884], ["H", "2a", 0.2457, 0.2467, 0.582], ["H", "2a", 0.2243, 0.116, 0.7263], ["H", "2a", 0.2849, 0.5557, 0.837], ["H", "2a", 0.3145, 0.4579, 0.3576], ["H", "2a", 0.3257, 0.9233, 0.9901], ["H", "2a", 0.3964, 0.9658, 0.4838], ["H", "2a", 0.4107, 0.6004, 0.0122], ["H", "2a", 0.4601, 0.8414, 0.8395], ["H", "2a", 0.4488, 0.3438, 0.7339], ["O", "2a", 0.0552, 0.9098, 0.2187], ["O", "2a", 0.1746, 0.2408, 0.1516], ["O", "2a", 0.189, 0.9002, 0.7809], ["O", "2a", 0.2081, 0.6739, 0.539], ["O", "2a", 0.2355, 0.2433, 0.6962], ["O", "2a", 0.2807, 0.283, 0.3958], ["O", "2a", 0.3485, 0.5922, 0.3251], ["O", "2a", 0.442, 0.9179, 0.2506], ["N", "2a", 0.1291, 0.6203, 0.0266]], "relaxed_in": "r²SCAN+rVV10", "starting_structure": "a measured one from the Crystallography Open Database"}, "ground_state": {"method": "r²SCAN+rVV10", "program": "our DFT code", "energy_above_hull_meV_per_atom": 132, "magnetic_order": "none"}, "notes_on_the_results": {"notes": ["The remaining notes are on the crystal's structure and ground state.", "Its volume ends 5% smaller than in the measured structure from which it began. The calculation leaves out thermal and zero-point expansion."]}, "run_times": {"this_property": ["Our DFT code, r²SCAN+rVV10 single point with density of states (60 atoms, 48 k-points, 448-point k-mesh for the density of states): 2.5 min on 16 vCPUs (AMD EPYC)."]}}